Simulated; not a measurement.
{"formula": "BaSrAu4", "space_group": "Immm", "property": "orbital make-up of the electronic states", "method": {"name": "r²SCAN, with Löwdin's projections of the states", "program": "our DFT code", "known_error": "In our tests on 61 crystals, our DFT code and VASP agreed within 0.05 eV on a centre and 1 point on a share nine times in ten, but another choice of orbitals often changes a share by 10 to 60% of itself, and typically moves a centre by 0.1 eV, or by 0.3 for an early metal's d and 0.7 for a metal's p."}, "notes": ["Our DFT code projects the states on free atoms' orbitals, made orthogonal by Löwdin's method, and our own script averages over energy, so counts and shares are approximate.", "A shell's centre is the mean energy of the middle 80% of its filled states, over all its element's atoms, and its marks are the means around their 10% and 90% points. Its count includes its share of the bonds, so a formally empty shell has one too.", "Energies are from the Fermi level, and states are counted down to −12 eV, or −17 for Ba 5p. A shell may have gaps between its marks, so its centre is a mean and needn't be a level. Weight in a distant band can pull a mark far out, and the centre too.", "Densities of states are of both spins, and are converged to about 5%, except beside narrow peaks and in dips. Those at the Fermi level are averaged over about 0.1 eV, so beside a steep edge they take in its tail.", "The empty d shells of Ba and Sr are projected on for the shares, and not for the counts.", "The d shells of Ba and Sr are wide enough to take in part of the neighbours' states, so their weight at the Fermi level can be too high.", "These states are calculated without spin–orbit coupling, which would split Au 5d and Ba 5p."], "caution": "Some of these results are doubtful; see the notes after them.", "values": {"filled_shells": {"Ba 5p": {"electrons_per_atom": 6.0, "centre_eV": -13.9, "lower_mark_eV": -14.0, "upper_mark_eV": -13.6}, "Au 5d": {"electrons_per_atom": 9.8, "centre_eV": -4.44, "lower_mark_eV": -5.7, "upper_mark_eV": -3.2}}, "states_at_the_fermi_level_per_eV_per_atom": 0.28, "mean_states_per_eV_per_atom_in_ranges_from_the_fermi_level": {"−1.5 to 0 eV": 0.23, "−0.3 to 0 eV": 0.25, "0 to 0.3 eV": 0.34, "0 to 1.5 eV": 0.57}, "shares_at_the_fermi_level_percent": {"Ba 5d": 22, "Sr 4d": 15, "Au 5d": 9, "the rest": 54}, "states_at_the_fermi_level_per_eV_per_atom_of_its_element": {"Ba 5d": 0.37, "Sr 4d": 0.26, "Au 5d": 0.04}}, "structure": {"cell": {"a": 4.762, "b": 8.125, "c": 8.353}, "sites": [["Ba", "2a", 0, 0, 0], ["Sr", "2d", 0.5, 0, 0.5], ["Au", "8l", 0, 0.24, 0.3344]], "relaxed_in": "r²SCAN", "starting_structure": "a calculated one from the Alexandria database"}, "ground_state": {"method": "r²SCAN", "program": "our DFT code", "energy_above_hull_meV_per_atom": 8, "magnetic_order": "none"}, "notes_on_the_results": {"notes": ["Within 1.5 eV of the Fermi level the density of states, per eV and atom and averaged over about 0.1 eV, is highest (0.76) at the upper end of that range. Within 1.5 eV of the Fermi level it is lowest (0.22) at −1.05 eV.", "The rest of the states lies in shells that aren't named, such as most elements' outer s, or in no orbital, as between the atoms. At the Fermi level it is so large that the named shells are a poor description. Most metals' empty p shells aren't projected on, so their neighbours' counts and shares take in part of that weight.", "The remaining notes are on the crystal's structure and ground state.", "Another structure of this formula, one built by analogy with a form of BaCaAu₄, in space group P6/mmm, lies 6 meV per atom below the crystal."]}, "run_times": {"this_property": ["Our DFT code, r²SCAN single point with density of states, 2 runs (6 atoms, 9×9×9 k-mesh, 16×16×16 k-mesh for the density of states): 22 to 40 s each on 16 vCPUs.", "Of these, the runs added for the analysis of the shells (methods run: r²SCAN) used 11 vCPU-minutes.", "Of these, the runs added for the analysis of the Fermi level (methods run: r²SCAN) used 5.9 vCPU-minutes.", "A calculation may also rest on runs that weren't added for it."]}}